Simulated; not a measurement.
{"formula": "CoSnAs", "space_group": "Pmn2_1", "property": "relaxed structure and formation energy", "method": {"name": "r²SCAN", "program": "dft", "known_error": "On magnetic metals in our tests, it missed measured formation enthalpies by 0.08 eV per atom and volumes by 2% on average. Its competing phases and elements may have used any of our builds. Put on one zero, their energies agreed within 0.13 meV per atom in nine of ten, but about one magnetic run in fifty ended in another state."}, "notes": ["A learned potential took the relaxation's first steps, and DFT finished it. No distortion of lower symmetry was looked for, except any that an order of spins or orbitals brings, so the crystal may be unstable against one.", "The values with spin–orbit coupling rest on a further run, with no atom moved and the spins started along c. All the others leave it out.", "The hull is built from a list of measured and predicted phases of these elements, in the same method. Most of those were relaxed by a learned potential and then loosely by DFT, which in a few left the potential's cell as it was.", "In our tests the cohesive energies of 22 transition metals missed by 0.4 eV per atom on average, and a compound carries its elements' errors in proportion.", "The states at the Fermi level are averaged over about 0.1 eV.", "r²SCAN puts the magnetic metals Cr, Fe and Co too low in energy beside many of their compounds, so one that has been made can seem unstable, most of all where that element is among its competing phases. In our tests, the formation energies of CoSb, Co₂P, Zr₂Co, HfCo₂, FeGe, FeSi and Cr₃Si lay about 0.1 to 0.2 eV per atom above measured ones, but those of Pt's alloys with Cr or Fe (CrPt₃, FePt, FePt₃ and Fe₃Pt) lay about as far below. r²SCAN puts grey tin, the reference for Sn, about 0.1 eV per atom too far below white tin, the metal (against the real difference in Mehl et al., arXiv:2010.07168). So a metal's formation energy can be about 0.1 eV too high for each Sn atom, as our fit to measured intermetallics also finds, with a wide scatter. That changes its energy above the hull only where elemental Sn is a competing phase.", "r²SCAN can give a metal moments that are too large, or that the real one lacks, and can choose the wrong order."], "caution": "Some of these results are doubtful; see the notes after them.", "values": {"formation_energy_eV_per_atom": -0.053, "energy_above_hull_meV_per_atom": 86, "cohesive_energy_eV_per_atom": 3.67, "band_gap_eV": 0.0, "states_at_fermi_level_per_eV_per_atom": 0.58, "unenhanced_sommerfeld_coefficient_mJ_per_K2_per_mol_of_atoms": 1.36, "density_g_per_cm3": 7.88, "volume_Å3_per_atom": 17.74, "magnetic_order": "antiferromagnetic", "kind_of_order_is_decided_in_this_method": false, "net_moment_μB_per_formula_unit": 0.0, "formation_energy_with_spin_orbit_eV_per_atom": -0.052, "band_gap_with_spin_orbit_eV": 0.0, "states_at_fermi_level_with_spin_orbit_per_eV_per_atom": 0.58, "dimensions_of_bonding": 3, "is_polar": true, "nearest_neighbours_Å": {"Co–As": 2.32, "Co–Sn": 2.6}, "neighbours": {"Co": "3 As (2 at 2.32 and 1 at 2.36 Å) and 3 Sn (1 at 2.60 and 2 at 2.62 Å)", "Sn": "3 Co (1 at 2.60 and 2 at 2.62 Å), 1 As at 2.75 Å and 2 Sn at 3.10 Å [4 more As at 3.39 to 3.45 Å]", "As": "3 Co (2 at 2.32 and 1 at 2.36 Å) and 1 Sn at 2.75 Å"}, "shortest_distances_of_other_pairs_Å": {"Co–Co": 3.1}, "lowest_mixture_of_other_formulas": [{"formula": "CoAs2", "space_group": "P2_1/c", "share_of_atoms": 0.5, "formation_energy_eV_per_atom": -0.277, "structure_is_from": "the Materials Project"}, {"formula": "Sn", "share_of_atoms": 0.333}, {"formula": "Co", "share_of_atoms": 0.167}], "energy_above_that_mixture_meV_per_atom": 86}, "structure": {"cell": {"a": 3.104, "b": 5.466, "c": 6.273}, "sites": [["Co", "2a", 0, 0.2093, 0], ["Sn", "2a", 0, 0.4378, 0.3634], ["As", "2a", 0, 0.056, 0.649]], "relaxed_in": "r²SCAN", "before_relaxation": {"source": "a calculated one from the Alexandria database", "space_group": "Pmn2_1", "cell": {"a": 3.102, "b": 5.564, "c": 6.265}, "sites": [["Co", "2a", 0, 0.2093, 0], ["Sn", "2a", 0, 0.4385, 0.3633], ["As", "2a", 0, 0.0538, 0.6517]]}}, "notes_on_the_results": {"notes": ["Through its 3 As, Co shares corners with 6 Co (Co–As–Co 84 to 127°). That count leaves out Sn.", "The formation energy is relative to ferromagnetic fcc Co (lower in r²SCAN than its usual form), grey Sn and black As (not its usual form).", "Another structure of this formula, one from Alexandria in space group P2_1/c, lies 20 meV per atom below the crystal. That structure has a formation energy of −0.073 eV per atom and 17.9 Å³ per atom, and is listed with 12 atoms in its primitive cell. On its own mesh of k-points, that structure's gap is zero in r²SCAN.", "The magnetic order is undecided, since the lowest states are too close to rank with confidence."]}, "run_times": {"relaxation_and_ground_state": ["The learned potential PET-OMat, first guess at the structure, which DFT may not use (6 atoms): 10 s on 4 vCPUs (AMD EPYC).", "r²SCAN single point, 11 runs: from 15 s (6 atoms, 320 k-points, light settings) to 58 s (6 atoms, 840 k-points, spin-polarised) on 4 vCPUs (Intel Xeon), summing to 6.2 min.", "r²SCAN single point, 10 runs (spin-polarised): from 9 s (12 atoms, 160 k-points, light settings) to 31 s (24 atoms, 126 k-points, light settings) on 16 vCPUs, summing to 2.8 min.", "r²SCAN relaxation, 2 runs (6 atoms, spin-polarised): 35 s (360 k-points, 7 steps) and 57 s (840 k-points, 13 steps) on 16 vCPUs.", "r²SCAN single point with band energies (6 atoms, 840 k-points, bands at 548 k-points, spin-polarised): 41 s on 16 vCPUs (Intel Xeon).", "r²SCAN single point with density of states (6 atoms, 250 k-points, 2,000-point k-mesh for the density of states, spin-polarised): 24 s on 16 vCPUs (Intel Xeon).", "r²SCAN+SOC single point with density of states (6 atoms, 250 k-points, 2,000-point k-mesh for the density of states): 33 s on 16 vCPUs (AMD EPYC).", "Together these used 2.0 vCPU-hours."]}}